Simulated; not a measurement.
{"film": "amorphous In–Zn oxide (In:Zn = 1:3)", "defect": "two H in an oxygen vacancy", "method": "Plane-wave PAW DFT in VASP 6.6.1, with the potentials In_d, Ga_d_GW, Zn, O and H, at 450 eV, in a periodic amorphous cell of about 72 metal atoms, made self-consistent at the one k-point (¼, ¼, ¼). Each run begins with a rough one in PBEsol, which in a charged cell gives a BRMIX warning, as it starts from neutral atoms. Every run is a single point at a structure that r²SCAN relaxed in our DFT code, in a cell that a learned potential had quenched. A defect's structure is a minimum from a search about one site. It needn't be the lowest there, nor its charge the stable one. The cell has one defect for about 100 O, and a uniform background cancels any charge. Its O are matched to the perfect film's by the least movement, which also names any vacant site, and a distance from the defect is from the nearest of that site and its H. r²SCAN and LAK are meta-GGAs, and HSE06 is a screened hybrid. A shift is a core electron's binding energy, as XPS sees it, less its element's mean in the perfect cell. An initial-state shift has no hole, and is that of the depth of r²SCAN's 1s level, for the metals too. A shift with the hole comes from the cost in total energy of taking an electron from one atom's O 1s, In 3d, Ga 2p or Zn 2p shell and out of the cell, while the valence electrons relax, without spin, and the atoms and the other core electrons are held. That cost less the 1s level's depth is set against its mean over eight O, or two atoms of that metal, drawn at random from the perfect cell, and the difference is added to the initial-state shift. A defect's cell is aligned with the perfect one on the levels of the half of the atoms that lie furthest from the defect. The atoms described are any hydroxyl's O, the nearest metal to any H on metal and, where electrons are trapped, the nearby metal or pair of metals whose spheres gain most s electrons in r²SCAN. Beside an H, those must also match the metals that hold the electrons in our DFT code. If that leaves no O or no metal, the most changed one is added, which is that within 4 Å whose 1s level the defect moves most, up or down. In, Ga and Zn count as bonded to O within 2.65, 2.35 and 2.5 Å, and to H within 2.45, 2.2 and 2.25, and H to O within 1.3.", "film's_making": "The film is modelled by 7 cubic, periodic and stoichiometric cells of 153 atoms, with no surface and no hydrogen of their own. A learned potential cooled each from a melt, at 30 K/ps from 1,900 to 700 K, at no pressure. Most compositions were cooled more slowly, but those like this one then tend to crystallise. 3 more of this film's cells were dropped for beginning to crystallise. r²SCAN relaxed the cells to zero pressure, though a cube keeps a shear stress of about 1 GPa, and aged them: it put a vacancy (neutral, and +2) or a proton at each O, or a hydride beside each metal atom, relaxed, undid that and relaxed again, and kept any form that was over 0.04 eV lower with no O–O or metal–metal bond. A wider search can still find lower ones. A sputtered or ALD film isn't made so, and its structure may differ.", "known_errors": "An initial-state shift can have the wrong sign beside a defect: in our first 450 or so defects, r²SCAN's hole added 0.4 to 1.0 eV at a hydroxyl, and took 0.3 to 1.0 eV from a metal with trapped electrons, 0.2 ± 0.1 from a hydride's metal and 0.1 ± 0.2 from an O beside a vacancy. Beside a charged defect that was alone, with no free carriers, the shifts would be roughly 0.2 eV higher for each positive charge and lower for each negative one, which can be 100% of them, and that isn't added. The few drawn atoms leave the zero of the shifts with a hole unsure by about 0.04 eV, or 8% of a shift of 0.5 eV. In five defects' cells, a cutoff of 600 eV or four k-points moved r²SCAN's shifts by at most 0.01 eV, or 2% of their mean size. Between gases, such shifts were within about 5% of those of PySCF with all electrons, though each metal had only two or three gases. No larger cell was tried, and no second code has repeated a film.", "lab_check": "Against hydroxyls' measured O 1s shifts in eight crystalline hydroxides and oxyhydroxides, r²SCAN's were 14% (0.16 eV) off on average, mostly too small, which passes our bar of 25%. LAK's and HSE06's were 12% off. In amorphous InGaZnO₄, ZnGa₂O₄ and ZnAl₂O₄, seven separations of O 1s from a metal's line, less the same in that metal's own oxide, were 92% (0.23 eV) off in r²SCAN, which misses that bar, though the sources themselves scatter by 0.1 to 0.3 eV. The shifts of metal–metal bonds in GaSe and InSe had the right sign and were 33% too small, but are too few for a test. No shift at a vacancy or a hydride was checked.", "series": "XPS shifts: pairs of H in oxygen vacancies in amorphous In–Zn oxide (In:Zn = 1:3)", "cell": {"name": "cell 3, site 77", "atoms_with_no_defect": "In18 Zn54 O81", "side_Å": 12.39, "film's_density_g/cm³": 6.03}, "charge": "0", "hydrogen_is": "two H on metals", "metals_about_the_vacant_site_in_the_perfect_film": "In2Zn2", "atoms_within_4_Å_of_the_defect_or_described_below,_by_their_numbers_in_this_cell,_xyz_in_Å": "the vacant site: -0.24 -1.40 -0.12; H 152: 0.00 0.00 0.00; H 153: -0.77 -2.03 0.03; Zn 52: -0.50 -2.03 1.60; Zn 39: -1.15 1.09 -0.43; Zn 36: -2.47 -2.12 -0.18; In 0: 1.63 0.09 0.84; In 4: 1.40 -2.80 -1.16; O 73: 0.05 1.84 -1.78; O 138: 0.80 -1.29 -2.47; O 78: 0.54 -0.67 2.48; O 141: -2.71 0.03 0.00; O 132: 0.08 -4.37 -1.06; O 123: -2.29 -2.44 -2.20; O 150: -2.44 -4.19 0.10; O 75: 2.39 -1.93 0.42; Zn 22: -0.68 -4.69 0.80; O 106: 0.25 -3.72 2.16; O 82: 2.60 1.04 -0.79; O 87: 1.32 2.19 1.48; Zn 25: 1.39 2.69 -0.59; Zn 46: -1.00 -1.32 -3.17; O 91: -2.00 -2.08 2.99; Zn 21: -0.53 2.44 2.08; In 14: 1.79 0.60 -2.70; O 113: -1.71 2.82 0.45; In 9: -1.82 -4.62 -2.03; O 77: -4.36 -1.96 0.56; O 146: -1.79 1.26 3.01; Zn 35: -3.24 0.85 1.82; Zn 49: -1.08 -0.45 3.64; Zn 64: -1.44 2.32 -2.93", "about_this_form": ["The film doesn't go back once this defect is undone, so its changes include a lasting rearrangement."], "atoms": [{"line": "O 1s of atom 113", "is": "the most changed O within 4 Å", "neighbours_(and_how_many_O_each_metal_has)": "Zn at 1.99 Å (4 O), Zn at 2.01 Å (4 O), Zn at 2.03 Å (3 O), Zn at 2.04 Å (4 O)", "from_the_defect_Å": 3.33, "in_the_perfect_film": "Zn at 1.92 Å (4 O), Zn at 1.96 Å (4 O), Zn at 2.01 Å (4 O), Zn at 2.15 Å (4 O)", "moved_from_there_Å": 0.19, "initial-state_shift_in_r²SCAN_eV": 0.15, "of_which_the_change_from_the_perfect_film_eV": 0.37, "shift_with_the_hole_eV": {"r²SCAN": 0.07, "LAK": 0.07, "HSE06": 0.07}}, {"line": "Zn 2p of atom 39", "is": "the nearest metal to an H on metal", "neighbours": "O at 1.94, 1.96 and 2.03 Å; H at 1.64 Å; nearest metal Zn at 2.79 Å", "from_the_defect_Å": 1.64, "in_the_perfect_film": "O at 1.92, 1.96, 2.04 and 2.15 Å; nearest metal Zn at 2.83 Å", "moved_from_there_Å": 0.16, "initial-state_shift_in_r²SCAN_eV": 0.61, "of_which_the_change_from_the_perfect_film_eV": 0.56, "shift_with_the_hole_eV": {"r²SCAN": 0.16, "LAK": 0.12, "HSE06": 0.17}}, {"line": "Zn 2p of atom 52", "is": "the nearest metal to an H on metal", "neighbours": "O at 1.93, 1.94 and 2.04 Å; H at 1.59 Å; nearest metal Zn at 2.64 Å", "from_the_defect_Å": 1.59, "in_the_perfect_film": "O at 1.92, 1.93, 1.95 and 1.99 Å; nearest metal Zn at 2.63 Å", "moved_from_there_Å": 0.07, "initial-state_shift_in_r²SCAN_eV": 0.62, "of_which_the_change_from_the_perfect_film_eV": 0.6, "shift_with_the_hole_eV": {"r²SCAN": 0.18, "LAK": 0.11, "HSE06": 0.14}}], "other_atoms_within_4_Å": {"columns": "the atom (and its neighbours), its distance from the defect in Å, its initial-state shift in r²SCAN, and the change in that from the perfect film, in eV", "rows": ["Zn 36 (4 O and 1 H, was 5 O) 1.72 0.44 0.24", "In 0 (5 O and 1 H, was 6 O) 1.84 -0.48 -0.09", "In 4 (4 O, was 5 O) 2.40 0.09 0.21", "O 73 (InZn3) 2.56 -0.12 0.02", "O 138 (In2Zn, was In2Zn2) 2.58 -0.05 -0.14", "O 78 (In2Zn2) 2.62 -0.43 0.18", "O 141 (InZn3) 2.71 0.08 -0.04", "O 132 (In2Zn2) 2.71 -0.17 0.13", "O 123 (InZn3) 2.73 0.56 -0.03", "O 150 (InZn3) 2.73 -0.24 -0.15", "O 75 (In3, was In4) 2.74 0.00 -0.03", "Zn 22 (4 O) 2.77 -0.21 0.00", "O 106 (InZn3) 2.91 -0.12 -0.04", "O 82 (In2Zn2) 2.91 -0.18 -0.09", "O 87 (In2Zn2, was InZn3) 2.96 -0.39 0.14", "Zn 25 (4 O) 3.08 -0.04 0.17", "Zn 46 (4 O) 3.15 0.11 -0.03", "O 91 (InZn3) 3.21 0.06 -0.05", "Zn 21 (4 O) 3.25 0.13 0.28", "In 14 (6 O) 3.30 -0.23 0.01", "In 9 (6 O) 3.48 0.05 -0.03", "O 77 (In2Zn2) 3.63 0.42 0.15", "O 146 (Zn4) 3.72 0.59 0.10", "Zn 35 (4 O) 3.81 0.31 0.08", "Zn 49 (4 O) 3.82 0.05 0.01", "Zn 64 (4 O) 4.00 0.17 0.08"]}, "initial-state_shifts_in_r²SCAN_of_the_cell's_80_O": {"mean_change_from_the_perfect_film_of_the_15_within_4_Å_eV": 0.03, "greatest_eV": {"here": 0.59, "at_the_same_sites_in_the_perfect_film": 0.59}, "number_over_+0.8_eV": {"here": 0, "at_the_same_sites_in_the_perfect_film": 0}}, "mean_seconds_for_one_hole_on_16_vCPUs,_with_the_last_two_starting_from_r²SCAN's_orbitals": {"the start in PBEsol": 188, "r²SCAN": 276, "LAK": 420, "HSE06": 1573}, "run_times": ["r²SCAN ground state, with core levels and field gradients, in VASP, 2 runs (153 to 154 atoms): 362 s each on 16 vCPUs (AMD EPYC, Intel Xeon).", "single points with a core hole in r²SCAN, then LAK, then HSE06, in VASP, 3 runs (154 atoms): 2,220 to 2,759 s each on 16 vCPUs (Intel Xeon).", "LAK ground state, with core levels and field gradients, in VASP (154 atoms): 476 s on 16 vCPUs (Intel Xeon).", "HSE06 ground state, with core levels and field gradients, in VASP (154 atoms): 2,341 s on 16 vCPUs (AMD EPYC)."]}